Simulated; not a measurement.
{"material": "amorphous SiO₂/largely crystalline HfO₂ with an oxide layer of 75% Mo and 25% V", "family": "dipole layers between amorphous silica and largely crystalline hafnia", "design": {"dopant": "V", "codopant": "Mo", "share": 75}, "added_cations_1e14_per_cm2": {"Mo": 5.44, "V": 1.81}, "method": "Learned potentials made this structure. NEP89 quenched the two films, and PET-MAD relaxed them, and then, with every mass set to 25 u, melted the middle of the stack at 5000 K, held it at 3200 K for 4.5 ps, cooled it to 1400 K in 9 ps and then to 100 K, and relaxed it. r²SCAN at 500 eV (PAW, Γ point, dipole correction) then relaxed it for up to 12 steps, towards 0.12 eV/Å. Atoms tagged 0 stayed where the potentials put them, and those tagged 2 moved as one body. The undoped stacks' and crystalline oxides' values were calculated beforehand in the DFT code, with the same PAW files. A threshold shift is the vacuum step of a blank, which is the same stack with a layer of HfO₂, less this stack's.", "check_against_measurements": "This method missed its check: for six elements, differences between mean shifts were 0.32 V off, where 0.25 was allowed and predicting no change gives 0.44. That supports a large change's direction, and not its size. The other quantities are unchecked. No measured shift was compared for Mo. No measured shift was compared for V.", "limits": "There is no silicon channel, gate metal or fixed charge, and the layer was put at the interface by hand. The potentials have no explicit long-range electrostatics. PET-MAD's energies favour large dipoles more than r²SCAN's do, so it probably exaggerates differences between layers. The slab's free faces can set its gap. The melt's height is fixed by an assumed volume for each oxide, which the added thickness mostly repeats.", "note": "This is one small glass. Its step scatters from glass to glass by 0.6 to 1.2 V, depending on the layer, so only the mean of many is a prediction. A state's shares are as the DFT code divides it among the atoms, and another division would give other shares.", "zero_of_the_shifts": "The blank only adds HfO₂ to HfO₂, which should shift nothing, yet its vacuum step lies 0.26 ± 0.05 V from that of the stack with no layer, for an unknown cause. So the zero of these shifts is unsure by about that much, and those from the blank were mostly more negative than the measured ones. This layer's mean shift is negative from the blank and positive from the stack with no layer, so the calculation doesn't show which way it moves a threshold.", "threshold_shift_of_all_cells_V": {"mean": -0.216, "standard_error": 0.086, "cells": 121, "mean_from_the_stack_with_no_layer": 0.033}, "r2SCAN": {"vacuum_step_hafnia_less_silica_eV": -1.04, "slab_gap_eV": 1.955, "highest_filled_state_shares": {"O": 0.94, "Si": 0.0, "Hf": 0.03, "V": 0.01, "Mo": 0.01}, "lowest_empty_state_shares": {"O": 0.38, "Si": 0.02, "Hf": 0.0, "V": 0.0, "Mo": 0.6}, "threshold_shift_V": -0.814, "largest_force_left_eV_per_angstrom": 0.109, "dopants": {"Mo": {"effective_coordination_number": 4.13, "oxygen_bond_angstrom": 1.794, "share_of_its_oxygens_on_Si": 0.2, "share_of_its_oxygens_on_Hf": 0.4}, "V": {"effective_coordination_number": 3.96, "oxygen_bond_angstrom": 1.745, "share_of_its_oxygens_on_Si": 0.11, "share_of_its_oxygens_on_Hf": 0.56}}, "Si_O_Si_bridges": 45, "oxygens_on_one_Si": 6, "O_O_bonds": 0}, "structure_from_the_learned_potentials": {"cell_angstrom": [10.5, 10.5, 31.0], "elements": "O O O O O O O O O O Si O O Si O Si O Si Si Si O O Si O Si Si O O O O O O O O O Si Si Si Si O O O O Si Si Si Si O O O O O O Si O Si Si Si O Si Si O O O Si O O O O O O O Hf O O Hf O O O Hf Hf O Hf O Hf Hf Hf Hf O Hf O O Hf O O O Hf Hf Hf O O O O O O O O O O O O Hf Hf O Hf Hf O O O Hf O O Hf O O O O O Hf O O O O O O Hf O O Hf O O O O Hf O V O O Mo O Mo O O O O Mo O O Mo O O V O O O O O O O Mo O Mo O O O", "tags": "0000001010011001100101110011100000010111111100110101001010111010101111111112112222111122112121221122222111122212112212111111212121221221221122221111111111111111111111111111111", "positions_angstrom": [[5.554, 1.892, 6.452], [6.562, 4.452, 5.944], [10.26, 9.547, 7.889], [0.335, 1.472, 9.008], [4.855, 10.169, 7.816], [3.696, 0.195, 5.476], [7.887, 3.744, 9.952], [0.95, 10.071, 5.562], [9.091, 8.586, 11.922], [6.982, 8.707, 7.917], [5.445, 3.518, 6.746], [1.955, 7.001, 14.846], [4.568, 0.893, 11.824], [2.313, 3.588, 6.38], [0.058, 5.784, 8.155], [3.527, 7.267, 9.873], [1.983, 5.401, 12.75], [0.138, 5.9, 6.54], [1.889, 1.726, 8.612], [7.064, 6.159, 13.714], [4.656, 7.613, 8.721], [2.074, 6.78, 9.341], [1.402, 6.803, 13.342], [8.089, 2.65, 12.261], [2.177, 0.62, 5.936], [10.296, 10.442, 9.218], [4.816, 9.539, 21.739], [2.154, 0.218, 12.055], [6.49, 9.605, 16.9], [8.821, 9.131, 5.858], [3.919, 3.954, 6.288], [5.776, 3.847, 8.336], [0.394, 7.495, 6.19], [2.238, 0.575, 7.544], [6.264, 9.827, 5.676], [5.921, 0.339, 11.127], [7.304, 8.705, 6.304], [3.07, 1.43, 11.479], [0.732, 5.896, 9.624], [10.3, 6.688, 13.343], [8.916, 0.003, 10.098], [6.397, 5.862, 10.181], [1.662, 8.137, 12.45], [1.504, 4.091, 11.916], [7.601, 5.665, 6.386], [6.919, 4.729, 9.14], [8.643, 10.083, 11.658], [7.133, 7.39, 14.756], [7.612, 5.646, 8.008], [4.006, 6.075, 10.883], [9.173, 5.46, 5.939], [9.591, 0.536, 12.643], [2.057, 3.175, 7.927], [10.387, 9.056, 6.346], [0.795, 9.58, 10.215], [5.102, 0.3, 6.332], [5.426, 5.488, 11.428], [5.566, 8.991, 8.682], [1.206, 4.509, 10.371], [1.929, 9.279, 11.331], [7.024, 2.968, 11.09], [7.103, 7.134, 5.849], [3.257, 8.708, 10.589], [1.957, 2.213, 5.513], [9.4, 7.01, 12.035], [1.336, 4.87, 6.03], [5.773, 9.562, 10.163], [5.717, 3.862, 11.528], [2.58, 2.873, 12.068], [10.148, 6.558, 10.659], [2.882, 1.558, 9.871], [7.116, 10.36, 12.131], [4.558, 2.919, 20.152], [10.093, 1.635, 19.94], [8.234, 6.846, 21.872], [1.276, 7.164, 23.992], [8.467, 4.251, 21.638], [10.149, 4.208, 19.776], [8.276, 5.798, 25.468], [10.026, 4.499, 25.097], [4.778, 1.915, 23.995], [4.778, 5.795, 25.464], [10.034, 5.588, 21.395], [8.27, 1.551, 21.793], [2.325, 0.202, 18.188], [8.124, 7.772, 19.917], [6.524, 9.747, 25.094], [6.529, 4.502, 25.095], [6.006, 8.386, 19.708], [6.598, 0.45, 21.205], [6.525, 8.275, 23.702], [0.57, 1.92, 14.447], [1.275, 1.913, 23.996], [0.658, 4.333, 16.146], [1.275, 8.604, 25.517], [8.274, 0.546, 25.472], [1.184, 2.989, 20.323], [10.036, 0.244, 21.371], [10.024, 9.749, 25.095], [3.027, 3.024, 23.711], [10.026, 3.025, 23.709], [8.273, 8.604, 25.514], [4.78, 3.355, 25.521], [1.234, 9.587, 21.546], [1.309, 6.885, 21.829], [4.676, 4.401, 21.681], [2.836, 4.074, 19.887], [4.773, 0.546, 25.467], [10.026, 8.274, 23.705], [3.026, 8.276, 23.705], [8.51, 8.144, 17.963], [8.276, 7.163, 23.99], [2.988, 5.484, 21.409], [5.2, 2.668, 18.197], [4.775, 7.163, 23.99], [3.027, 4.499, 25.097], [1.289, 1.627, 21.893], [1.277, 5.794, 25.465], [2.15, 9.502, 16.482], [6.63, 5.139, 21.484], [8.288, 9.608, 20.958], [8.54, 2.431, 14.749], [1.388, 8.114, 20.025], [8.842, 9.286, 15.555], [8.277, 3.356, 25.522], [0.055, 3.577, 12.539], [10.023, 5.746, 23.509], [0.785, 9.768, 19.01], [8.276, 1.912, 23.997], [4.612, 1.69, 21.913], [1.276, 3.353, 25.524], [3.019, 0.497, 23.51], [7.256, 5.964, 19.737], [3.026, 5.748, 23.511], [10.022, 0.497, 23.512], [3.056, 0.282, 21.413], [4.776, 8.603, 25.518], [6.523, 0.497, 23.511], [8.467, 2.94, 19.949], [3.189, 7.029, 20.076], [1.273, 0.544, 25.469], [6.528, 5.747, 23.507], [6.529, 3.026, 23.708], [3.025, 9.75, 25.095], [7.417, 1.104, 19.122], [4.605, 8.223, 20.581], [5.732, 4.211, 16.328], [7.8, 3.897, 18.209], [7.649, 8.412, 16.365], [5.627, 6.109, 12.91], [6.385, 4.997, 17.902], [1.454, 1.854, 17.427], [10.054, 7.162, 20.016], [1.225, 4.371, 21.792], [5.67, 2.723, 14.103], [2.373, 7.732, 16.515], [5.189, 0.79, 19.826], [6.701, 1.76, 16.41], [9.562, 2.22, 13.368], [6.502, 1.633, 10.36], [3.018, 3.181, 15.384], [6.676, 3.261, 15.17], [7.412, 4.754, 14.443], [6.736, 6.543, 17.184], [1.495, 7.252, 17.961], [4.928, 6.934, 21.794], [8.039, 6.255, 12.396], [5.05, 5.016, 19.034], [3.999, 7.444, 16.831], [5.917, 1.056, 17.875], [3.215, 9.39, 19.812], [1.436, 2.853, 15.871], [4.311, 0.303, 17.505], [6.529, 3.214, 20.568], [2.716, 1.539, 19.797]]}, "structure_after_r2SCAN": {"cell_angstrom": [10.5, 10.5, 31.0], "elements": "O O O O O O O O O O Si O O Si O Si O Si Si Si O O Si O Si Si O O O O O O O O O Si Si Si Si O O O O Si Si Si Si O O O O O O Si O Si Si Si O Si Si O O O Si O O O O O O O Hf O O Hf O O O Hf Hf O Hf O Hf Hf Hf Hf O Hf O O Hf O O O Hf Hf Hf O O O O O O O O O O O O Hf Hf O Hf Hf O O O Hf O O Hf O O O O O Hf O O O O O O Hf O O Hf O O O O Hf O V O O Mo O Mo O O O O Mo O O Mo O O V O O O O O O O Mo O Mo O O O", "tags": "0000001010011001100101110011100000010111111100110101001010111010101111111112112222111122112121221122222111122212112212111111212121221221221122221111111111111111111111111111111", "positions_angstrom": [[5.554, 1.892, 6.452], [6.562, 4.452, 5.944], [10.26, 9.547, 7.889], [0.335, 1.472, 9.008], [4.855, 10.169, 7.816], [3.696, 0.195, 5.476], [7.902, 3.741, 9.928], [0.95, 10.071, 5.562], [9.055, 8.529, 11.883], [6.982, 8.707, 7.917], [5.445, 3.518, 6.746], [2.033, 6.899, 14.756], [4.591, 0.891, 11.802], [2.313, 3.588, 6.38], [0.058, 5.784, 8.155], [3.536, 7.256, 9.869], [1.966, 5.381, 12.658], [0.138, 5.9, 6.54], [1.889, 1.726, 8.612], [7.109, 6.062, 13.662], [4.656, 7.613, 8.721], [2.091, 6.762, 9.326], [1.403, 6.772, 13.282], [8.114, 2.609, 12.223], [2.177, 0.62, 5.936], [10.296, 10.442, 9.218], [4.872, 9.387, 21.621], [2.18, 0.206, 12.045], [6.659, 9.517, 16.747], [8.821, 9.131, 5.858], [3.919, 3.954, 6.288], [5.776, 3.847, 8.336], [0.394, 7.495, 6.19], [2.238, 0.575, 7.544], [6.264, 9.827, 5.676], [5.943, 0.328, 11.119], [7.304, 8.705, 6.304], [3.092, 1.416, 11.461], [0.757, 5.873, 9.604], [10.302, 6.674, 13.331], [8.913, -0.019, 10.088], [6.397, 5.863, 10.171], [1.645, 8.122, 12.417], [1.505, 4.057, 11.848], [7.601, 5.665, 6.386], [6.919, 4.729, 9.14], [8.65, 10.043, 11.645], [7.222, 7.329, 14.653], [7.612, 5.646, 8.008], [4.015, 6.067, 10.879], [9.173, 5.46, 5.939], [9.631, 0.473, 12.607], [2.057, 3.175, 7.927], [10.387, 9.056, 6.346], [0.804, 9.584, 10.206], [5.102, 0.3, 6.332], [5.432, 5.464, 11.412], [5.566, 8.991, 8.682], [1.227, 4.462, 10.297], [1.937, 9.274, 11.318], [7.051, 2.946, 11.059], [7.103, 7.134, 5.849], [3.262, 8.695, 10.583], [1.957, 2.213, 5.513], [9.404, 6.964, 12.009], [1.336, 4.87, 6.03], [5.787, 9.547, 10.164], [5.736, 3.839, 11.476], [2.603, 2.866, 12.027], [10.196, 6.529, 10.654], [2.891, 1.534, 9.854], [7.133, 10.35, 12.128], [4.627, 2.76, 20.031], [10.151, 1.484, 19.825], [8.281, 6.671, 21.745], [1.326, 6.991, 23.865], [8.534, 4.084, 21.507], [10.215, 4.063, 19.648], [8.325, 5.626, 25.341], [10.076, 4.326, 24.97], [4.828, 1.742, 23.868], [4.828, 5.623, 25.337], [10.099, 5.424, 21.267], [8.316, 1.393, 21.667], [2.437, 0.06, 18.062], [8.18, 7.616, 19.817], [6.574, 9.575, 24.967], [6.578, 4.33, 24.968], [6.055, 8.235, 19.583], [6.657, 0.277, 21.093], [6.574, 8.102, 23.575], [0.639, 1.893, 14.357], [1.325, 1.74, 23.869], [0.819, 4.26, 16.06], [1.324, 8.431, 25.39], [8.324, 0.373, 25.344], [1.249, 2.839, 20.199], [10.081, 0.099, 21.254], [10.074, 9.577, 24.968], [3.077, 2.852, 23.584], [10.076, 2.852, 23.582], [8.323, 8.432, 25.387], [4.829, 3.182, 25.394], [1.263, 9.435, 21.391], [1.37, 6.723, 21.694], [4.744, 4.25, 21.546], [2.902, 3.922, 19.762], [4.822, 0.373, 25.34], [10.076, 8.102, 23.578], [3.076, 8.104, 23.578], [8.583, 7.983, 17.89], [8.325, 6.99, 23.863], [3.051, 5.33, 21.276], [5.283, 2.532, 18.087], [4.825, 6.991, 23.863], [3.077, 4.326, 24.97], [1.341, 1.467, 21.767], [1.326, 5.622, 25.338], [2.296, 9.348, 16.378], [6.698, 4.975, 21.367], [8.33, 9.455, 20.837], [8.61, 2.39, 14.703], [1.441, 7.961, 19.872], [9.056, 9.087, 15.503], [8.326, 3.183, 25.394], [0.066, 3.533, 12.451], [10.073, 5.574, 23.382], [0.888, 9.622, 18.843], [8.326, 1.74, 23.87], [4.654, 1.532, 21.783], [1.325, 3.18, 25.397], [3.068, 0.324, 23.383], [7.298, 5.811, 19.613], [3.076, 5.575, 23.384], [10.071, 0.324, 23.384], [3.099, 0.122, 21.298], [4.825, 8.431, 25.391], [6.573, 0.325, 23.384], [8.529, 2.791, 19.808], [3.254, 6.882, 19.952], [1.323, 0.372, 25.342], [6.577, 5.575, 23.38], [6.578, 2.853, 23.58], [3.074, 9.578, 24.968], [7.508, 0.961, 18.985], [4.662, 8.068, 20.464], [5.755, 4.074, 16.222], [7.863, 3.764, 18.08], [7.79, 8.278, 16.268], [5.654, 6.057, 12.897], [6.452, 4.876, 17.79], [1.594, 1.74, 17.3], [10.108, 7.011, 19.905], [1.288, 4.211, 21.668], [5.746, 2.608, 13.99], [2.491, 7.58, 16.422], [5.281, 0.637, 19.696], [6.767, 1.655, 16.282], [9.603, 2.17, 13.308], [6.534, 1.606, 10.333], [3.133, 3.092, 15.255], [6.723, 3.144, 15.087], [7.466, 4.668, 14.387], [6.852, 6.392, 17.031], [1.575, 7.099, 17.843], [4.985, 6.782, 21.67], [8.074, 6.144, 12.333], [5.094, 4.924, 18.878], [4.11, 7.26, 16.754], [6.022, 0.919, 17.754], [3.285, 9.24, 19.703], [1.562, 2.768, 15.768], [4.43, 0.144, 17.388], [6.593, 3.07, 20.43], [2.789, 1.381, 19.685]]}, "run_times": ["melt and quench of 2 cells with the learned potential PET-MAD, 64 runs (175 atoms): 3,344 to 6,126 s each on 4 vCPUs (AMD EPYC, Intel Xeon).", "r²SCAN relaxation, 128 runs (175 atoms): 108 to 1,922 s each on 16 vCPUs (AMD EPYC, Intel Xeon).", "HSE06 single point, 3 runs (175 atoms): 608 to 1,364 s each on 16 vCPUs (AMD EPYC, Intel Xeon)."]}